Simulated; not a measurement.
{"material": "amorphous SiO₂/largely crystalline HfO₂ with an oxide layer of Sm", "family": "dipole layers between amorphous silica and largely crystalline hafnia", "design": {"dopant": "Sm", "codopant": null, "share": 50}, "added_cations_1e14_per_cm2": {"Sm": 7.26}, "method": "Learned potentials made this structure. NEP89 quenched the two films, and PET-MAD relaxed them, and then, with every mass set to 25 u, melted the middle of the stack at 5000 K, held it at 3200 K for 4.5 ps, cooled it to 1400 K in 9 ps and then to 100 K, and relaxed it. r²SCAN in our DFT code at 500 eV (PAW, Γ point, dipole correction) then relaxed it for up to 12 steps, towards 0.12 eV/Å. Atoms tagged 0 stayed where the potentials put them, and those tagged 2 moved as one body. The undoped stacks' and crystalline oxides' values were calculated beforehand in our DFT code, with the same PAW files. A threshold shift is the vacuum step of a blank, which is the same stack with a layer of HfO₂, less this stack's. The learned potential is poor for open 4f shells, so it melted Y in place of Sm, and only the DFT relaxation tells the two apart. There Sm is trivalent, with its 4f electrons held in the core, so their levels are left out of the gap.", "check_against_measurements": "This method missed its check: for six elements, differences between mean shifts were 0.32 V off, where 0.25 was allowed and predicting no change gives 0.44. That supports a large change's direction, and not its size. The other quantities are unchecked. No measured shift was compared for Sm.", "limits": "There is no silicon channel, gate metal or fixed charge, and the layer was put at the interface by hand. The potentials have no explicit long-range electrostatics. PET-MAD's energies favour large dipoles more than r²SCAN's do, so it probably exaggerates differences between layers. The slab's free faces can set its gap. The melt's height is fixed by an assumed volume for each oxide, which the added thickness mostly repeats.", "note": "This is one small glass. Its step scatters from glass to glass by 0.6 to 1.2 V, depending on the layer, so only the mean of many is a prediction. A state's shares are as our DFT code divides it among the atoms, and another division would give other shares.", "caution": "Some of these results are doubtful; see the notes after them.", "zero_of_the_shifts": "The blank only adds HfO₂ to HfO₂, which should shift nothing, yet its vacuum step lies 0.26 ± 0.05 V from that of the stack with no layer, for an unknown cause. So the zero of these shifts is unsure by about that much, and those from the blank were mostly more negative than the measured ones.", "threshold_shift_of_all_cells_V": {"mean": -0.612, "standard_error": 0.08, "cells": 127, "mean_from_the_stack_with_no_layer": -0.344}, "r2SCAN": {"vacuum_step_hafnia_less_silica_eV": -0.382, "slab_gap_eV": 3.962, "highest_filled_state_shares": {"O": 0.94, "Si": 0.0, "Hf": 0.05, "Sm": 0.0}, "lowest_empty_state_shares": {"O": 0.57, "Si": 0.09, "Hf": 0.06, "Sm": 0.28}, "threshold_shift_V": -0.625, "largest_force_left_eV_per_angstrom": 0.084, "dopants": {"Sm": {"effective_coordination_number": 5.74, "oxygen_bond_angstrom": 2.352, "share_of_its_oxygens_on_Si": 0.5, "share_of_its_oxygens_on_Hf": 0.6}}, "Si_O_Si_bridges": 40, "oxygens_on_one_Si": 16, "O_O_bonds": 0}, "structure_from_the_learned_potentials": {"cell_angstrom": [10.5, 10.5, 29.0], "elements": "O Si O Si O O O O O O Si O Si O O O O Si O Si O O O Si O O Si O O O O Si Si Si O O Si O Si O O O O O O O Si Si Si O Si O Si Si O Si O O O O Si O Si Si O O O O O O Si O O Hf O O Hf Hf Hf Hf O Hf O O Hf O Hf Hf Hf Hf O Hf O O O Hf O O Hf Hf O O O O O O O O O O O Hf Hf O O O O O Hf O Hf Hf O Hf Hf O O O Hf O O O O O O O Hf O O O O O O O O O O O O O O Sm O Sm O Sm O O Sm Sm O Sm Sm Sm", "tags": "01110011101001001010010001100110000011100011000111010000011110111111101121121222211212222111122112211222212212121121222121121112222112111112121111111111111111111111", "positions_angstrom": [[3.092, 1.121, 7.435], [10.276, 8.95, 11.166], [5.243, 6.248, 9.64], [5.496, 7.781, 10.215], [2.183, 6.984, 5.644], [3.866, 6.94, 7.684], [1.684, 2.123, 9.523], [9.956, 8.287, 9.702], [3.442, 0.318, 11.401], [9.058, 6.115, 8.353], [2.845, 9.642, 10.532], [5.565, 9.463, 7.277], [1.804, 0.98, 8.4], [10.111, 7.341, 16.519], [3.583, 2.873, 5.621], [0.832, 9.074, 6.282], [9.85, 2.908, 10.17], [8.568, 6.41, 6.843], [2.093, 10.071, 9.162], [7.041, 9.083, 7.838], [3.903, 4.361, 7.918], [9.999, 7.979, 12.424], [1.005, 6.893, 7.955], [4.42, 4.039, 6.404], [9.868, 6.897, 5.953], [6.061, 7.441, 11.719], [7.92, 0.595, 11.408], [9.535, 0.22, 5.274], [8.294, 2.97, 7.904], [1.549, 3.91, 11.423], [4.018, 8.508, 10.281], [8.001, 0.454, 5.807], [0.483, 0.132, 6.009], [3.167, 1.306, 5.83], [6.786, 10.088, 5.069], [8.024, 4.979, 6.22], [1.688, 5.474, 10.989], [5.529, 3.042, 12.511], [7.108, 3.291, 12.106], [7.524, 7.674, 7.084], [7.779, 2.079, 5.628], [0.487, 0.898, 7.456], [6.662, 8.616, 9.382], [2.763, 9.505, 17.926], [7.997, 10.326, 7.336], [5.934, 3.531, 6.61], [3.774, 6.914, 6.04], [8.336, 2.728, 9.543], [1.479, 1.436, 13.603], [1.47, 9.006, 11.335], [7.532, 3.424, 6.552], [2.721, 5.59, 9.786], [3.947, 5.738, 8.791], [5.308, 9.598, 5.68], [4.627, 8.132, 5.328], [0.841, 7.464, 6.432], [4.285, 0.281, 5.262], [7.826, 1.218, 9.876], [6.623, 10.357, 11.944], [1.801, 10.34, 13.996], [0.806, 2.572, 10.804], [4.343, 5.45, 5.576], [10.326, 6.821, 9.088], [5.567, 7.629, 13.291], [7.392, 3.697, 10.51], [4.559, 8.86, 13.482], [2.343, 6.145, 12.297], [0.251, 5.962, 10.413], [9.349, 10.258, 11.354], [1.712, 0.873, 5.197], [10.253, 5.954, 15.684], [8.024, 1.948, 12.369], [3.697, 3.143, 21.924], [3.599, 9.996, 19.735], [7.599, 6.692, 18.346], [8.897, 8.389, 23.879], [0.055, 1.464, 16.577], [10.194, 3.138, 23.507], [2.283, 8.39, 22.406], [4.946, 3.138, 23.508], [6.418, 10.138, 22.117], [3.81, 2.575, 16.033], [2.303, 8.42, 20.307], [8.946, 6.637, 21.921], [6.381, 8.662, 18.796], [8.897, 1.391, 23.879], [10.194, 6.638, 23.507], [10.195, 10.137, 23.508], [7.531, 1.388, 22.403], [1.032, 8.268, 17.7], [4.715, 8.15, 19.808], [3.881, 3.226, 19.769], [5.41, 10.473, 18.964], [8.946, 10.137, 21.922], [3.648, 8.391, 23.882], [6.489, 4.855, 18.516], [2.28, 6.496, 18.043], [3.648, 4.895, 23.883], [2.282, 4.891, 22.407], [3.352, 6.694, 19.845], [0.263, 6.27, 14.181], [0.838, 4.888, 23.929], [3.648, 1.392, 23.881], [8.898, 4.89, 23.88], [1.169, 6.64, 22.118], [5.652, 2.948, 19.048], [8.948, 3.139, 21.92], [6.091, 8.388, 23.927], [8.007, 1.614, 19.954], [6.419, 3.138, 22.118], [7.558, 9.538, 17.438], [4.945, 10.138, 23.508], [1.267, 4.48, 18.308], [7.646, 8.288, 20.324], [6.09, 1.388, 23.93], [0.369, 1.966, 14.657], [1.168, 3.139, 22.12], [1.169, 10.14, 22.119], [7.532, 4.888, 22.403], [4.783, 5.336, 19.443], [2.281, 1.39, 22.407], [8.99, 6.772, 19.841], [0.163, 2.689, 18.372], [7.531, 8.389, 22.404], [2.725, 10.097, 15.918], [2.39, 4.772, 20.212], [3.082, 3.504, 17.9], [3.697, 10.14, 21.923], [4.945, 6.638, 23.507], [6.418, 6.638, 22.116], [3.697, 6.641, 21.923], [7.759, 4.869, 20.267], [2.196, 1.468, 16.553], [0.84, 8.389, 23.931], [4.773, 6.304, 13.865], [2.954, 1.416, 20.136], [9.045, 3.247, 19.688], [8.617, 1.76, 16.336], [0.535, 4.807, 16.476], [0.84, 1.388, 23.931], [3.578, 4.386, 15.233], [6.09, 4.887, 23.929], [10.332, 8.02, 19.17], [10.238, 5.113, 19.452], [2.907, 2.286, 13.723], [7.68, 4.405, 13.148], [7.039, 7.627, 14.081], [2.42, 8.033, 15.594], [0.866, 1.576, 12.075], [0.498, 10.009, 16.7], [4.288, 0.595, 15.281], [7.528, 3.61, 15.642], [6.126, 5.224, 16.571], [6.97, 1.297, 17.97], [8.001, 3.609, 17.958], [3.749, 4.377, 13.117], [5.784, 2.472, 16.32], [8.666, 5.619, 15.374], [4.146, 6.402, 16.117], [1.632, 7.947, 13.489], [5.491, 7.812, 17.072], [7.564, 7.586, 16.287], [8.661, 6.359, 13.185], [4.812, 0.528, 12.998]]}, "structure_after_r2SCAN": {"cell_angstrom": [10.5, 10.5, 29.0], "elements": "O Si O Si O O O O O O Si O Si O O O O Si O Si O O O Si O O Si O O O O Si Si Si O O Si O Si O O O O O O O Si Si Si O Si O Si Si O Si O O O O Si O Si Si O O O O O O Si O O Hf O O Hf Hf Hf Hf O Hf O O Hf O Hf Hf Hf Hf O Hf O O O Hf O O Hf Hf O O O O O O O O O O O Hf Hf O O O O O Hf O Hf Hf O Hf Hf O O O Hf O O O O O O O Hf O O O O O O O O O O O O O O Sm O Sm O Sm O O Sm Sm O Sm Sm Sm", "tags": "01110011101001001010010001100110000011100011000111010000011110111111101121121222211212222111122112211222212212121121222121121112222112111112121111111111111111111111", "positions_angstrom": [[3.092, 1.121, 7.435], [10.356, 8.994, 11.123], [5.25, 6.216, 9.625], [5.504, 7.761, 10.183], [2.183, 6.984, 5.644], [3.866, 6.94, 7.684], [1.704, 2.12, 9.514], [9.973, 8.292, 9.684], [3.508, 0.352, 11.245], [9.058, 6.115, 8.353], [2.888, 9.647, 10.442], [5.565, 9.463, 7.277], [1.804, 0.98, 8.4], [10.243, 7.323, 16.396], [3.583, 2.873, 5.621], [0.832, 9.074, 6.282], [9.861, 2.873, 10.145], [8.568, 6.41, 6.843], [2.102, 10.042, 9.08], [7.041, 9.083, 7.838], [3.903, 4.361, 7.918], [10.086, 8.076, 12.403], [1.005, 6.893, 7.955], [4.42, 4.039, 6.404], [9.868, 6.897, 5.953], [6.065, 7.4, 11.664], [7.984, 0.556, 11.353], [9.535, 0.22, 5.274], [8.294, 2.97, 7.904], [1.527, 3.911, 11.393], [4.032, 8.483, 10.208], [8.001, 0.454, 5.807], [0.483, 0.132, 6.009], [3.167, 1.306, 5.83], [6.786, 10.088, 5.069], [8.024, 4.979, 6.22], [1.684, 5.462, 10.938], [5.586, 2.957, 12.432], [7.143, 3.244, 12.033], [7.524, 7.674, 7.084], [7.779, 2.079, 5.628], [0.487, 0.898, 7.456], [6.676, 8.593, 9.366], [2.796, 9.514, 17.877], [7.997, 10.326, 7.336], [5.934, 3.531, 6.61], [3.774, 6.914, 6.04], [8.351, 2.689, 9.518], [1.53, 1.441, 13.576], [1.535, 9.042, 11.25], [7.532, 3.424, 6.552], [2.665, 5.559, 9.697], [3.947, 5.738, 8.791], [5.308, 9.598, 5.68], [4.627, 8.132, 5.328], [0.841, 7.464, 6.432], [4.285, 0.281, 5.262], [7.835, 1.18, 9.825], [6.734, 10.261, 11.903], [1.9, 10.371, 13.96], [0.814, 2.558, 10.791], [4.343, 5.45, 5.576], [10.326, 6.824, 9.083], [5.556, 7.606, 13.232], [7.396, 3.661, 10.446], [4.475, 8.799, 13.34], [2.43, 6.15, 12.164], [0.227, 5.96, 10.414], [9.454, 10.318, 11.253], [1.712, 0.873, 5.197], [10.368, 5.955, 15.531], [8.072, 1.914, 12.303], [3.734, 3.153, 21.828], [3.629, 9.978, 19.67], [7.625, 6.732, 18.27], [8.935, 8.399, 23.783], [0.092, 1.464, 16.523], [10.231, 3.148, 23.411], [2.32, 8.401, 22.31], [4.983, 3.149, 23.412], [6.455, 10.149, 22.02], [3.805, 2.587, 15.962], [2.304, 8.41, 20.186], [8.984, 6.648, 21.825], [6.404, 8.688, 18.712], [8.934, 1.401, 23.782], [10.231, 6.648, 23.41], [10.233, 10.148, 23.412], [7.568, 1.399, 22.307], [1.039, 8.306, 17.655], [4.757, 8.2, 19.814], [3.799, 3.14, 19.68], [5.389, 10.496, 18.877], [8.983, 10.147, 21.825], [3.686, 8.402, 23.786], [6.536, 4.914, 18.372], [2.17, 6.512, 18.008], [3.685, 4.905, 23.787], [2.319, 4.902, 22.311], [3.387, 6.732, 19.746], [0.421, 6.223, 14.044], [0.876, 4.899, 23.833], [3.685, 1.402, 23.785], [8.935, 4.9, 23.783], [1.206, 6.651, 22.022], [5.62, 3.144, 19.097], [8.985, 3.149, 21.824], [6.128, 8.398, 23.831], [8.023, 1.665, 19.922], [6.457, 3.148, 22.022], [7.666, 9.608, 17.472], [4.983, 10.148, 23.412], [1.265, 4.524, 18.207], [7.669, 8.289, 20.246], [6.127, 1.398, 23.833], [0.416, 1.989, 14.604], [1.206, 3.149, 22.023], [1.206, 10.151, 22.023], [7.57, 4.899, 22.307], [4.713, 5.737, 18.624], [2.318, 1.4, 22.311], [9.004, 6.799, 19.759], [0.177, 2.711, 18.3], [7.568, 8.399, 22.308], [2.809, 10.096, 15.896], [2.548, 4.785, 20.118], [3.054, 3.496, 17.812], [3.734, 10.15, 21.827], [4.982, 6.648, 23.411], [6.455, 6.648, 22.02], [3.735, 6.652, 21.827], [7.757, 4.904, 20.16], [2.228, 1.447, 16.495], [0.877, 8.399, 23.835], [4.802, 6.294, 13.826], [2.909, 1.39, 20.052], [9.066, 3.283, 19.609], [8.666, 1.729, 16.232], [0.563, 4.771, 16.362], [0.877, 1.398, 23.835], [3.601, 4.384, 15.185], [6.127, 4.898, 23.833], [10.291, 8.076, 19.081], [10.289, 5.122, 19.418], [2.962, 2.27, 13.693], [7.705, 4.371, 13.043], [7.039, 7.686, 13.957], [2.497, 8.062, 15.611], [0.918, 1.559, 12.047], [0.508, 10.022, 16.637], [4.382, 0.586, 15.283], [7.613, 3.632, 15.464], [6.343, 5.328, 16.406], [6.998, 1.326, 17.89], [8.034, 3.616, 17.872], [3.803, 4.394, 13.026], [5.764, 2.595, 16.29], [8.782, 5.668, 15.195], [4.185, 6.364, 16.307], [1.842, 7.967, 13.441], [5.582, 7.98, 16.946], [7.684, 7.678, 16.168], [8.701, 6.397, 13.002], [4.862, 0.537, 12.947]]}, "notes_on_the_results": {"known_limit": "Where our DFT code holds a lanthanide's 4f shell in the core, it uses pslibrary's PAW files with an added f projector. That projector was set by agreement with VASP, so a repeat in VASP isn't wholly independent. "}, "run_times": ["melt and quench of 2 cells with the learned potential PET-MAD, 64 runs (164 atoms): 2,172 to 5,386 s each on 4 vCPUs (AMD EPYC, Intel Xeon).", "r²SCAN relaxation in our DFT code, 128 runs (164 atoms): 154 to 1,190 s each on 16 vCPUs (AMD EPYC, Intel Xeon).", "HSE06 single point in our DFT code, 4 runs (164 atoms): 457 to 624 s each on 16 vCPUs (AMD EPYC)."]}